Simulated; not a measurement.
{"formula": "Ba2IrPtAl4", "space_group": "Amm2", "property": "Mössbauer parameters", "of": {"nucleus": "193Ir"}, "method": {"name": "r²SCAN", "program": "dft", "known_error": "These runs use's own PAW data, which differ from the ground state's."}, "notes": ["Spin–orbit coupling is left out, which can move the gradients at and beside Ir and Pt. In our tests it moved some heavy elements' by next to nothing, and Bi's in Bi₂Se₃ by over half."], "values": {"sites": {"Ir": {"isomer_shift_mm_per_s": 1.09, "quadrupole_splitting_mm_per_s": 4.14, "Vzz_1e21_V_per_m2": 26.8, "asymmetry": 0.07, "Vzz_axis": "along c"}}}, "structure": {"cell": {"a": 7.35, "b": 4.277, "c": 12.36}, "sites": [["Ba", "2a", 0, 0, 0], ["Ba", "2b", 0.5, 0, 0.0841], ["Ir", "2a", 0, 0, 0.2597], ["Pt", "2b", 0.5, 0, 0.8204], ["Al", "4c", 0.1831, 0, 0.7352], ["Al", "4c", 0.3109, 0, 0.3484]], "relaxed_in": "r²SCAN", "starting_structure": "a calculated one from the Open Quantum Materials Database"}, "ground_state": {"method": "r²SCAN", "program": "dft", "energy_above_hull_meV_per_atom": 0, "magnetic_order": "none"}, "notes_on_the_results": {"notes": ["The parameters are for atoms at rest. Velocities are for the γ ray of 73 keV. The splitting has the sign of eQVzz, for the ground level's tabulated quadrupole moment Q of +751 mb (Stone, IAEA, INDC(NDS)-0833, 2021).", "By Löwdin's projections in the DFT code, Ir's d orbitals hold 8.25 electrons, and dxy + dx²−y² − (dxz + dyz)/2 − dz² is −0.10, with z along the axis of Vzz. These counts move charge from anions to cations, so they compare only between sites with like neighbours, and to about 0.03 electron. A positive imbalance makes Vzz more positive, but uneven p orbitals, which aren't counted, often outweigh it.", "The isomer shift is against Ir metal, from the density at the nucleus by a straight line that is fitted to the measured shifts of 7 sites. So few sites make the known error itself unsure, and five of them are complex ions, which we calculated in salts of our own choice."]}, "run_times": {"this_property": ["r²SCAN single point with electric field gradients (8 atoms, 2,100 k-points): 2.6 min on 4 vCPUs (Intel Xeon).", "r²SCAN single point with electric field gradients on a coarser k-mesh as a check (8 atoms, 1,120 k-points): 35 s on 4 vCPUs (Intel Xeon).", "r²SCAN single point (8 atoms, 480 k-points): 33 s on 4 vCPUs (AMD EPYC).", "Together these used 15 vCPU-minutes."]}}